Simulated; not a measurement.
{"step": "2 NH* → NH2* + N*", "face": "β-Mo₂N(001)", "about": "Part of a network of reactions for the thermal atomic layer deposition of Mo2N on itself. The slab was cut from the crystal at rev-vdW-DF2's lattice (a = 4.244, c = 7.987 Å), and is 10.3 Å thick, with its lowest 67% of atoms held and Mo and N outermost. In rev-vdW-DF2 it had the lowest surface energy of 12 endings with the film's own formula, of 8 low-index faces that aren't polar, each in its smallest cell. In rev-vdW-DF2's tests of this slab with Cl, CO and an adatom, a finer k-mesh than the energies' moved an energy of adsorption by up to 0.03 eV (1.3%), a wider cell (where the site was the same) by 0.01 eV (0.4%), and more held layers by 0.01 eV (0.6%), where the percentages are of those energies' mean size. In rev-vdW-DF2 3.5% of the bulk crystal's phonon modes are imaginary, down to 125i cm⁻¹, so it may distort, though this slab didn't. By that functional's static energies this ending would take up more N wherever the film is stable, so a lone fragment here binds to a face that would probably be partly covered. Vibrations are taken on a rigid slab, so by the reduced mass the stretch of a bond to one of its N, other than H's, can be a quarter or more too low. The film is taken to be this form of the crystal, though it may grow in another, or be amorphous.", "method": "Plane-wave PAW DFT in our DFT code. rev-vdW-DF2 made the structures and vibrations, from starts that learned potentials proposed, and r²SCAN+rVV10, optB88-vdW and RPBE are single points on those structures. optB88-vdW is close kin to rev-vdW-DF2, so their agreement shows little, and RPBE has no dispersion, so it binds large fragments too weakly. A star marks what is adsorbed. Each fragment is alone in its cell on a clean face, where a film that grows is crowded and rough. Energies are electronic, with no zero-point energy unless they say so. The slab is Mo72N36, with its lowest 72 atoms held, in a cell of 1.08 nm² by 25 Å, with a dipole correction. Its k-mesh is 2×2 shifted for structures and 3×3 shifted for energies, which are extrapolated from a Gaussian smearing of 0.2 eV. Each energy had a search for lower electronic states. rev-vdW-DF2's also tested for a magnet, and the other methods have spin only where it found one. Wavenumbers are with the slab held still, so by the reduced mass the stretch of a bond to one of its atoms is too low, by up to about half where that atom is much the lighter. Reactants and products are each at their lowest found, and apart, from runs that aren't among those timed here. Atoms count as bonded within 1.22 times the sum of their covalent radii plus 0.1 Å, and hollows of different stacking aren't told apart.", "search": "The learned potential PET-MAD began 18 scans and 40 guesses with the bonds half made, and refined the lowest, which it also tried at 24 other places. Another learned potential climbed from 32 copies of the lowest tops. DFT tried 3 of the lowest paths, and a lower one may exist. Moves between sites and conformers are taken to be faster than the step. One calculator jumped between all these structures, which is the likely cause of any warning on its trajectory's energy.", "known_errors": ["Against 15 barriers of small molecules on Ru, Rh, Ir and NiAl, derived from measurements (three are those of functionals that match molecular beams, one of them RPBE), the mean absolute error was 0.41 eV (46% of the mean size) in rev-vdW-DF2, 0.50 (55%) in r²SCAN+rVV10, 0.35 (39%) in optB88-vdW and 0.16 (18%) in RPBE. On average rev-vdW-DF2 put the 7 from the gas 0.56 eV (77%) too low, the 5 splittings on the surface 0.29 eV (31%) too low and the 3 recombinations 0.28 eV (22%) too high. In rev-vdW-DF2, 29 differences between them of over 0.2 eV (0.87 on average) were 58% off, and 86% had the right sign. So rev-vdW-DF2 missed our pass mark (0.2 eV and 25%, with differences under 50% off and 85% right in sign). RPBE met it. Trends between faces are barely tested. No measured case had a halogen, a precursor or a large ligand, or was on Mo or a silicide.", "A random 162 steps were searched again on PET-MAD alone, about three times as hard and from another seed. In rev-vdW-DF2 its top was over 0.1 eV lower (about 14% of a typical barrier) in 24, and that much higher in 11. Only 10 of the lower ones were converged saddles that lead to the products, and those were at most 0.5 eV lower.", "As a test of the program alone, VASP made r²SCAN+rVV10 single points on the same structures for 1099 steps of smaller fragments without spin. Its barriers differed from our DFT code's by a mean 0.004 eV (0.6% of their mean size), and by at most 0.03."], "outcome": "The top is a saddle that was converged on DFT's forces, with a negative curvature along its mode. DFT relaxations from its two sides gave the structures before and after it. Those could stop at 0.05 eV/Å, so either may be a shelf and no true minimum.", "reaction_energy_eV": {"rev-vdW-DF2": 0.21, "r²SCAN+rVV10": 0.1, "optB88-vdW": 0.2, "RPBE": 0.1, "range": "0.11 eV, 72% of their mean size (0.11 eV without RPBE)", "signs": "agree"}, "in_rev-vdW-DF2": {"apart": {"NH*": "N to 4 Mo", "NH2*": "N to 2 Mo", "N*": "N to 4 Mo"}, "along_the_path": {"before": {"eV_against_the_top_on_the_structures_mesh": -0.58, "parting_N3–H4_Å": 1.03, "forming_N1–H4_Å": 2.62, "bonded": "N to 1 Mo; N to 2 Mo"}, "top": {"eV_against_the_top_on_the_structures_mesh": 0.0, "parting_N3–H4_Å": 1.05, "forming_N1–H4_Å": 1.77, "bonded": "N to 2 Mo (×2)"}, "after": {"eV_against_the_top_on_the_structures_mesh": -0.66, "parting_N3–H4_Å": 1.9, "forming_N1–H4_Å": 1.03, "bonded": "N to 2 Mo (×2)"}}, "at_the_top": {"bonds_to_the_slab_Å": {"N1–Mo(s)": [1.87, 2.58], "N3–Mo(s)": [2.0, 2.01]}, "own_bonds_Å": {"N1–H2": 1.03, "N3–H4": 1.05}, "bader_charge_e": -1.49, "bader_charges_e": {"N1": -1.12, "H2": 0.36, "N3": -1.15, "H4": 0.42}, "work_function_eV": {"clean": 4.15, "with_it": 4.33}, "d_band_centre_of_the_bonded_atoms_when_clean_eV": -0.3, "largest_move_of_a_slab_atom_Å": 0.36, "wavenumbers_cm-1": "133i 252 343 351 475 516 613 641 810 956 2946 3368", "structure_Å": "N1 0.00 0.00 1.50; H2 -0.31 -0.72 2.16; N3 -0.41 2.62 1.20; H4 -0.30 1.73 1.75; Mo(s) -1.85 -0.04 -0.30; Mo(s) 0.98 -0.02 -0.09; Mo(s) 0.95 3.00 -0.22; Mo(s) -1.84 2.89 -0.18"}}, "run_times": ["a search for a fragment's poses with the learned potential PET-MAD (110 atoms): 158 s on 16 vCPUs (AMD EPYC).", "a search for a step's saddles with the learned potential PET-MAD (112 atoms): 2,201 s on 16 vCPUs (Intel Xeon).", "rev-vdW-DF2 search for a saddle and its ends in our DFT code, with the learned potential PET-MAD choosing the steps, 2 runs (112 atoms): 311 to 5,450 s each on 16 vCPUs (Intel Xeon).", "rev-vdW-DF2 relaxation of a slab in our DFT code (108 atoms): 56 s on 16 vCPUs (AMD EPYC).", "rev-vdW-DF2 single point on a slab in our DFT code, with a search for lower electronic states, 3 runs (108 to 112 atoms): 35 to 473 s each on 16 vCPUs (AMD EPYC, Intel Xeon).", "r²SCAN+rVV10 single point on a slab in our DFT code, with a search for lower electronic states, 2 runs (108 to 112 atoms): 199 to 332 s each on 16 vCPUs (AMD EPYC, Intel Xeon).", "optB88-vdW single point on a slab in our DFT code, with a search for lower electronic states, 2 runs (108 to 112 atoms): 114 to 247 s each on 16 vCPUs (AMD EPYC, Intel Xeon).", "RPBE single point on a slab in our DFT code, with a search for lower electronic states, 2 runs (108 to 112 atoms): 53 to 180 s each on 16 vCPUs (AMD EPYC, Intel Xeon).", "searches for saddles and their ends with a learned potential, and not DFT (112 atoms): 16 s on one shared H100.", "rev-vdW-DF2 force constants of an adsorbate by finite differences in our DFT code (112 atoms): 798 s on 16 vCPUs (Intel Xeon)."]}